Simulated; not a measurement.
{"material": "amorphous Si₀.₈Sm₀.₂O₁.₉ on 4H-SiC", "family": "amorphous insulators on GaN and silicon carbide", "design": {"channel": "4H-SiC", "host": "Si", "guest": "Sm", "share": 0.2, "nitrogen": 0}, "what": "one cell of amorphous Si₀.₈Sm₀.₂O₁.₉", "formula": "Sm8O76Si32", "method": "Quenched from the melt with the learned potential PET-MAD, which also gave the vibrations, and relaxed with its cell in r²SCAN (our DFT code). The gap with vibrations is from one snapshot, so its difference from the gap at rest is noisy. A gap is at Γ. It passes over one filled level for every 20 anions, and up to as many empty ones that are spread over fewer than ten atoms. The optical permittivity is from r²SCAN in VASP.", "check_against_measurements": {"summary": "Barriers for holes were compared with 18 photoemission values from three groups, mostly of simple oxides on GaN. A change of insulator within one group's values was 0.63 eV off, against 1.03 eV for predicting no change, but among the metal oxides alone it was hardly better than predicting no change. Barriers for electrons failed the same check (1.6 eV off, no better than no change), and oxynitrides, the interface's own dipole and the other properties are unchecked.", "properties": {"barrier for holes": {"bar": "missed, with an error in a change of 0.63 eV, where 0.5 was allowed and predicting no change gives 1.03", "least_change_taken_as_resolved": "0.65 eV"}}, "failed": {"barrier for electrons": "an error in a change of 1.63 eV, against a bar of 0.50 and 1.60 for predicting no change"}}, "known_limit": "Against 12 measured cases on GaN and SiC, ten of this method's conduction edges were within about 0.8 eV, as often high as low. MgO's was about 3 eV too low, and that of an oxide of Al and Ti 1.5 eV too high. So a change in the barrier for electrons between insulators was no better than predicting none. Where our DFT code holds a lanthanide's 4f shell in the core, it uses pslibrary's PAW files with an added f projector. That projector was set by agreement with VASP, so a repeat in VASP isn't wholly independent.", "caveats": ["The learned potential treated Sm as Y. DFT has Sm with its 4f shell in the core, so the edges leave out any 4f levels.", "By our own rule, a cell is partly crystallised if its cations' strongest Bragg peak is over half a perfect crystal's. Glassy ones have 0.15 to 0.4 of it, and some lie between.", "The hybrid's gaps of these glasses can miss those of real films by about 2 eV either way. Silica's is 9.9 eV against a measured 8.9 (Afanas'ev and Stesmans, 2000), and MgO's barriers on GaN are 2.3 eV for holes and 0.1 for electrons, against a measured 1.2 and 2.8 (Supardan and colleagues, 2019)."], "quench_ps": 13.8, "partly_crystallised": false, "density_g_cm3": 3.088, "optical_permittivity_zz": 2.387, "gap_ev": {"r2scan": 4.958, "hse06": 6.01, "dielectric_dependent_pbe0": 8.413, "dielectric_dependent_pbe0_with_vibrations": 8.078}, "cations": {"Si": {"anions_around": 4.0, "median_bond_angstrom": 1.624}, "Sm": {"anions_around": 6.75, "median_bond_angstrom": 2.42}}, "largest_force_left_ev_angstrom": 0.043, "structure_from_learned_potential": {"lattice_angstrom": [[12.118, 0.0, 0.0], [0.0, 12.118, 0.0], [0.0, 0.0, 12.118]], "sites_fractional": [["O", 0.824, 0.0056, 0.9556], ["O", 0.1912, 0.1827, 0.8313], ["O", 0.79, 0.6059, 0.3787], ["O", 0.333, 0.7229, 0.1417], ["O", 0.329, 0.088, 0.2897], ["O", 0.7266, 0.9674, 0.7611], ["O", 0.7075, 0.711, 0.7194], ["Sm", 0.8365, 0.6261, 0.7828], ["O", 0.7973, 0.4294, 0.9501], ["O", 0.972, 0.7358, 0.4176], ["O", 0.8762, 0.4346, 0.7071], ["O", 0.7361, 0.0808, 0.344], ["O", 0.1975, 0.9744, 0.8678], ["O", 0.5697, 0.2006, 0.4199], ["Si", 0.1501, 0.4911, 0.9674], ["O", 0.1754, 0.5652, 0.8576], ["Si", 0.1247, 0.6718, 0.8006], ["Si", 0.1173, 0.0766, 0.8413], ["O", 0.3164, 0.7137, 0.5374], ["O", 0.1236, 0.8316, 0.5439], ["O", 0.9851, 0.552, 0.3195], ["Sm", 0.018, 0.8602, 0.7323], ["Sm", 0.3045, 0.2173, 0.1474], ["Si", 0.4555, 0.3572, 0.9375], ["Si", 0.7744, 0.9119, 0.8692], ["O", 0.874, 0.8254, 0.8324], ["Si", 0.4055, 0.8303, 0.1063], ["O", 0.9556, 0.2358, 0.6808], ["O", 0.4019, 0.1239, 0.5504], ["Si", 0.9408, 0.0219, 0.0164], ["Si", 0.6966, 0.3758, 0.8723], ["Si", 0.2144, 0.6663, 0.1386], ["O", 0.1476, 0.6022, 0.4617], ["O", 0.9419, 0.0961, 0.1286], ["O", 0.9576, 0.3143, 0.877], ["O", 0.3388, 0.5083, 0.4317], ["Si", 0.1166, 0.5587, 0.3401], ["O", 0.5441, 0.1111, 0.2274], ["O", 0.4561, 0.4869, 0.8945], ["O", 0.0168, 0.4839, 0.9864], ["Sm", 0.9061, 0.0928, 0.3801], ["O", 0.1256, 0.2256, 0.1481], ["Si", 0.2427, 0.8061, 0.6026], ["O", 0.8413, 0.5193, 0.1516], ["O", 0.6283, 0.622, 0.5435], ["Si", 0.9074, 0.4649, 0.5747], ["O", 0.4909, 0.9961, 0.4009], ["O", 0.0209, 0.0864, 0.9308], ["O", 0.5508, 0.8236, 0.6315], ["Si", 0.5189, 0.0981, 0.4876], ["Si", 0.2709, 0.5922, 0.5133], ["Si", 0.8381, 0.6452, 0.1157], ["Si", 0.5922, 0.7001, 0.6509], ["O", 0.3401, 0.8792, 0.0022], ["O", 0.3756, 0.2995, 0.8416], ["O", 0.1154, 0.7442, 0.0992], ["O", 0.2012, 0.7503, 0.7223], ["Si", 0.243, 0.3034, 0.8358], ["O", 0.8812, 0.0774, 0.5618], ["O", 0.5261, 0.7855, 0.0774], ["Si", 0.8874, 0.3108, 0.7636], ["Si", 0.9226, 0.3876, 0.9847], ["O", 0.927, 0.8695, 0.5863], ["O", 0.0046, 0.9473, 0.3904], ["O", 0.8853, 0.7223, 0.2171], ["O", 0.0504, 0.0476, 0.7218], ["Si", 0.3206, 0.9958, 0.9367], ["Si", 0.9968, 0.2182, 0.1621], ["O", 0.5891, 0.654, 0.9198], ["O", 0.0874, 0.7646, 0.8942], ["O", 0.2103, 0.551, 0.0693], ["O", 0.6827, 0.8466, 0.9407], ["O", 0.5975, 0.0485, 0.582], ["Sm", 0.7397, 0.9336, 0.5894], ["O", 0.0421, 0.4524, 0.5852], ["Si", 0.167, 0.4193, 0.6156], ["O", 0.0098, 0.6593, 0.7355], ["Sm", 0.2589, 0.1529, 0.4503], ["O", 0.2461, 0.5274, 0.6278], ["O", 0.7004, 0.2823, 0.2642], ["Sm", 0.8341, 0.3936, 0.2894], ["O", 0.3049, 0.9173, 0.6216], ["O", 0.1636, 0.4355, 0.3222], ["O", 0.988, 0.8992, 0.0395], ["O", 0.9524, 0.2431, 0.2868], ["O", 0.659, 0.4886, 0.8062], ["Si", 0.4484, 0.0263, 0.2769], ["O", 0.199, 0.3702, 0.9441], ["O", 0.925, 0.3133, 0.0943], ["Si", 0.9046, 0.6618, 0.3329], ["O", 0.4092, 0.3324, 0.0562], ["Si", 0.0046, 0.8505, 0.4777], ["O", 0.2202, 0.3445, 0.5136], ["O", 0.5058, 0.6224, 0.7225], ["O", 0.307, 0.0931, 0.0243], ["O", 0.588, 0.3223, 0.9256], ["O", 0.9187, 0.6857, 0.0107], ["Si", 0.9935, 0.1245, 0.6163], ["Si", 0.7513, 0.6556, 0.5007], ["Si", 0.6427, 0.1707, 0.3074], ["Si", 0.6282, 0.7462, 0.0063], ["O", 0.4144, 0.0094, 0.8458], ["Si", 0.0217, 0.7746, 0.0122], ["O", 0.8484, 0.5908, 0.5818], ["O", 0.3208, 0.2921, 0.3383], ["O", 0.1848, 0.3553, 0.728], ["O", 0.4261, 0.9168, 0.2049], ["O", 0.0859, 0.1412, 0.5228], ["O", 0.7592, 0.2849, 0.7955], ["Sm", 0.4608, 0.9721, 0.6846], ["Si", 0.2697, 0.3971, 0.3952], ["O", 0.7558, 0.7854, 0.4916], ["O", 0.7163, 0.6866, 0.0855], ["Si", 0.5462, 0.5635, 0.8348], ["O", 0.8617, 0.3974, 0.4732], ["O", 0.1833, 0.6418, 0.2641]]}, "structure_after_r2scan": {"lattice_angstrom": [[11.677, -0.12, -0.13], [-0.12, 12.552, -0.202], [-0.13, -0.202, 12.178]], "sites_fractional": [["O", 0.802, 0.0187, 0.9728], ["O", 0.1843, 0.1982, 0.8534], ["O", 0.7936, 0.5993, 0.3836], ["O", 0.3311, 0.7337, 0.13], ["O", 0.321, 0.0736, 0.2893], ["O", 0.6658, 0.9698, 0.7882], ["O", 0.7168, 0.7145, 0.721], ["Sm", 0.8223, 0.6018, 0.7972], ["O", 0.7876, 0.4193, 0.9408], ["O", 0.9854, 0.727, 0.4264], ["O", 0.8729, 0.4276, 0.7048], ["O", 0.738, 0.0866, 0.3056], ["O", 0.1853, 0.9902, 0.8636], ["O", 0.5786, 0.1811, 0.4192], ["Si", 0.1378, 0.5031, 0.9641], ["O", 0.1624, 0.5701, 0.8549], ["Si", 0.1123, 0.6759, 0.8065], ["Si", 0.1078, 0.0944, 0.8456], ["O", 0.3389, 0.6981, 0.5617], ["O", 0.1584, 0.8241, 0.5247], ["O", 0.9958, 0.5491, 0.3209], ["Sm", 0.0432, 0.8804, 0.746], ["Sm", 0.3185, 0.219, 0.1541], ["Si", 0.4484, 0.3681, 0.9368], ["Si", 0.7575, 0.9319, 0.8758], ["O", 0.8686, 0.899, 0.8027], ["Si", 0.4024, 0.8335, 0.0822], ["O", 0.9441, 0.2365, 0.6642], ["O", 0.4176, 0.097, 0.5461], ["Si", 0.932, 0.0271, 0.0197], ["Si", 0.6855, 0.3666, 0.8584], ["Si", 0.2085, 0.678, 0.1425], ["O", 0.1681, 0.5953, 0.4648], ["O", 0.9476, 0.0995, 0.1324], ["O", 0.9523, 0.3084, 0.8687], ["O", 0.3601, 0.4966, 0.4498], ["Si", 0.1339, 0.5579, 0.3408], ["O", 0.5249, 0.1206, 0.2179], ["O", 0.4593, 0.4968, 0.9076], ["O", 0.0001, 0.4853, 0.9776], ["Sm", 0.9121, 0.0806, 0.369], ["O", 0.1294, 0.2373, 0.1507], ["Si", 0.2579, 0.7924, 0.6121], ["O", 0.8316, 0.5254, 0.1464], ["O", 0.623, 0.6209, 0.5483], ["Si", 0.9011, 0.4612, 0.5744], ["O", 0.5025, 0.9852, 0.3788], ["O", 0.005, 0.0901, 0.9294], ["O", 0.5529, 0.8173, 0.6356], ["Si", 0.5364, 0.0737, 0.4782], ["Si", 0.2902, 0.5809, 0.5283], ["Si", 0.833, 0.649, 0.124], ["Si", 0.5926, 0.6998, 0.6562], ["O", 0.3265, 0.883, 0.9858], ["O", 0.3666, 0.3204, 0.8338], ["O", 0.1065, 0.759, 0.1169], ["O", 0.1906, 0.7395, 0.7208], ["Si", 0.2294, 0.3169, 0.8367], ["O", 0.8783, 0.0634, 0.5572], ["O", 0.5152, 0.7814, 0.0295], ["Si", 0.8807, 0.3067, 0.7528], ["Si", 0.9164, 0.38, 0.9771], ["O", 0.9587, 0.869, 0.5879], ["O", 0.0157, 0.9336, 0.3875], ["O", 0.892, 0.7155, 0.2287], ["O", 0.0514, 0.0687, 0.7201], ["Si", 0.3136, 0.0033, 0.9377], ["Si", 0.9961, 0.2244, 0.1623], ["O", 0.6351, 0.6357, 0.9169], ["O", 0.0892, 0.7678, 0.9062], ["O", 0.1929, 0.569, 0.0671], ["O", 0.715, 0.8293, 0.9432], ["O", 0.6225, 0.0249, 0.5654], ["Sm", 0.7588, 0.9087, 0.6195], ["O", 0.0405, 0.4589, 0.5831], ["Si", 0.1654, 0.4177, 0.6154], ["O", 0.9877, 0.6689, 0.752], ["Sm", 0.2664, 0.1483, 0.4511], ["O", 0.2553, 0.517, 0.6372], ["O", 0.6798, 0.2872, 0.2598], ["Sm", 0.8255, 0.3962, 0.2867], ["O", 0.3156, 0.8974, 0.6598], ["O", 0.1851, 0.4402, 0.3189], ["O", 0.9788, 0.9061, 0.0331], ["O", 0.9476, 0.2471, 0.2842], ["O", 0.6469, 0.4731, 0.7911], ["Si", 0.4448, 0.0211, 0.2639], ["O", 0.1911, 0.3886, 0.9419], ["O", 0.923, 0.3112, 0.0863], ["Si", 0.9133, 0.6544, 0.3406], ["O", 0.4033, 0.3423, 0.0533], ["Si", 0.0276, 0.8436, 0.4758], ["O", 0.2174, 0.3454, 0.5126], ["O", 0.5074, 0.6272, 0.7348], ["O", 0.2959, 0.0871, 0.0358], ["O", 0.5767, 0.3201, 0.9172], ["O", 0.9098, 0.6946, 0.0165], ["Si", 0.9889, 0.1248, 0.61], ["Si", 0.7523, 0.6481, 0.5057], ["Si", 0.637, 0.1718, 0.2961], ["Si", 0.6399, 0.7413, 0.0017], ["O", 0.4107, 0.0318, 0.8551], ["Si", 0.0167, 0.7836, 0.0205], ["O", 0.8425, 0.58, 0.5874], ["O", 0.3336, 0.289, 0.3482], ["O", 0.1665, 0.3498, 0.7241], ["O", 0.4379, 0.9199, 0.1781], ["O", 0.0813, 0.1407, 0.5158], ["O", 0.7472, 0.2791, 0.7801], ["Sm", 0.4835, 0.9783, 0.6998], ["Si", 0.2819, 0.3936, 0.4021], ["O", 0.7666, 0.7727, 0.5002], ["O", 0.7071, 0.6994, 0.1075], ["Si", 0.5509, 0.5601, 0.8371], ["O", 0.8511, 0.3941, 0.4727], ["O", 0.1947, 0.6443, 0.2669]]}, "run_times": ["r²SCAN and HSE06 on the channel's crystal in our DFT code (8 atoms): 8 s on 16 vCPUs (Intel Xeon).", "melt, quench and vibrations of the glass with PET-MAD, 6 runs (116 atoms): 2,537 to 2,732 s each on 4 vCPUs (AMD EPYC).", "r²SCAN relaxation of the glass in our DFT code, 6 runs (116 atoms): 136 to 487 s each on 16 vCPUs (AMD EPYC, Intel Xeon).", "levels of the glass in our DFT code, once with HSE06 and twice with dielectric-dependent PBE0, 6 runs (116 atoms): 236 to 790 s each on 16 vCPUs (AMD EPYC, Intel Xeon).", "melt and quench of the insulator on the channel with PET-MAD, 10 runs (296 atoms): 778 to 2,028 s each on 16 vCPUs (AMD EPYC, Intel Xeon).", "r²SCAN relaxation of the stack in our DFT code, 10 runs (392 atoms): 199 to 335 s each on 16 vCPUs (AMD EPYC, Intel Xeon)."]}